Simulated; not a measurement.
{"formula": "BaCa2Mg9", "space_group": "R-3m", "property": "surface energy and work function", "of": {"face": "(1 0 -1 1)", "terminations": ["Ca, with Mg at 0.34 Å beneath it as cut", "Mg, with 2 Mg at 0.43 Å, Mg at 0.89 Å and 2 Mg at 1.35 Å beneath it as cut"]}, "method": {"name": "r²SCAN on a slab", "program": "dft", "known_error": "In our r²SCAN tests, work functions were 0.2 eV too low on average and up to 0.7 (37 faces of 16 crystals), and five elements' mean surface energies within 21% of measurement; compounds' are untested."}, "notes": ["The surface stress is rough: in our test on one face of a metal, it went from 0.8 to 1.9 N/m with the mesh and the thickness.", "The cut breaks 14.0 Ca–Mg (3.62 to 3.69 Å), 12.4 Mg–Mg (3.08 to 3.63 Å), 10.9 Ba–Mg (3.63 to 4.05 Å) and 1.6 Ca–Ca (3.87 Å) bonds per nm², for the two new faces together.", "The slab's two sides differ, so its energy and stress are their means, and any pair of numbers is in the order of the terminations.", "The slab is bare and stoichiometric. A learned potential (PET-OMat) chose its cut and starting positions, from which r²SCAN relaxed it, with its middle held. A reconstruction may have been missed, and no other thickness was tried."], "values": {"mean_surface_energy_J_per_m2": 0.7, "work_function_eV": [2.86, 3.61], "mean_tensile_surface_stress_averaged_over_directions_N_per_m": 0.3, "outer_atoms_move_out_from_slab_middle_A": [{"Ca": -0.17}, {"Mg": -0.19}]}, "structure": {"cell": {"a": 6.287, "c": 30.186}, "sites": [["Ba", "3a", 0, 0, 0], ["Ca", "6c", 0, 0, 0.1446], ["Mg", "3b", 0, 0, 0.5], ["Mg", "6c", 0, 0, 0.3338], ["Mg", "18h", 0.165, 0.835, 0.2488]], "relaxed_in": "r²SCAN", "starting_structure": "a calculated one from the Alexandria database", "slab": {"atoms": 24, "thickness_A": 10.7, "surface_cell": {"a": 6.29, "b": 10.7, "gamma": 107.1}}}, "ground_state": {"method": "r²SCAN", "program": "dft", "energy_above_hull_meV_per_atom": 6, "magnetic_order": "none"}, "notes_on_the_results": {"notes": ["Another cut of this face gives 0.71 J/m², as the mean of its two sides.", "Another cut of this face gives 0.72 J/m²."]}, "run_times": {"this_property": ["The learned potential PET-OMat, first guess at the structure, which DFT may not use (12 atoms): 12 s on 4 vCPUs (AMD EPYC).", "The learned potential PET-OMat, screening and relaxations of candidate slabs, 4 runs (at most 112 atoms): from 37 s (1 face) to 4.0 min (12 faces) on 16 vCPUs, summing to 6.0 min.", "r²SCAN relaxation in a fixed cell, 6 runs (cell with vacuum, 4 steps): from 21 s (24 atoms, 36 k-points) to 2.0 min (48 atoms, 12 k-points) on 16 vCPUs, summing to 7.0 min.", "r²SCAN single point, 10 runs: from 10 s (12 atoms, 567 k-points) to 3.7 min (48 atoms, 30 k-points, cell with vacuum) on 16 vCPUs, summing to 11 min.", "Together these used 6.4 vCPU-hours.", "These runs were for 6 cuts of its faces together."]}}